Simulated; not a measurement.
{"formula": "ZrNiGa5", "space_group": "P4/mmm", "property": "electric field gradients and quadrupole couplings", "method": {"name": "r²SCAN", "program": "our DFT code", "known_error": "In our tests on 74 crystals, 83 quadrupole couplings of various elements lay typically 10% from the measured ones, and within 25% four times in five, though small ones can be far off."}, "notes": ["The gradients are for atoms at rest. Vzz is the tensor's principal value of largest size. A coupling is the size of eQVzz/h, for the isotope's tabulated quadrupole moment Q (Stone, IAEA, INDC(NDS)-0833, 2021). A site's number counts its element's sites in the structure's order.", "The gradient at Ni is less sure than the known error says. In our repeats of gradients over 0.3 × 10²¹ V/m² that passed our other checks, our DFT code's and VASP's sizes differed by over a quarter at 17 of 48 sites of Ni and 12 of 44 of Ir, against 4% of all others."], "caution": "Some of these results are doubtful; see the notes after them.", "values": {"sites": {"Zr": {"Vzz_1e21_V_per_m2": -2.81, "asymmetry": 0.0, "isotope": "91Zr", "quadrupole_coupling_size_MHz": 12.0, "highest_NQR_line_MHz": 3.59}, "Ni": {"Vzz_1e21_V_per_m2": 0.14, "asymmetry": 0.0, "isotope": "61Ni", "quadrupole_coupling_size_MHz": 0.556, "highest_NQR_line_MHz": 0.278}, "Ga1": {"Vzz_1e21_V_per_m2": 5.81, "asymmetry": 0.0, "Vzz_axis": "along c", "isotope": "69Ga", "quadrupole_coupling_size_MHz": 24.0, "highest_NQR_line_MHz": 12.0}, "Ga2": {"Vzz_1e21_V_per_m2": 11.6, "asymmetry": 0.25, "Vzz_axis": "at right angles to c", "isotope": "69Ga", "quadrupole_coupling_size_MHz": 48.0, "highest_NQR_line_MHz": 24.3}}}, "structure": {"cell": {"a": 4.131, "c": 6.594}, "sites": [["Zr", "1a", 0, 0, 0], ["Ni", "1b", 0, 0, 0.5], ["Ga", "1c", 0.5, 0.5, 0], ["Ga", "4i", 0, 0.5, 0.3033]], "relaxed_in": "r²SCAN", "starting_structure": "a calculated one from the Alexandria database"}, "ground_state": {"method": "r²SCAN", "program": "our DFT code", "energy_above_hull_meV_per_atom": 38, "magnetic_order": "none"}, "notes_on_the_results": {"notes": ["By Löwdin's projections, Ga1's p orbital along the axis of Vzz holds 0.64 electrons, and the two across it 0.75 each on average; Ga2's p orbital along the axis of Vzz holds 0.56 electrons, and the two across it 0.80 each on average. These counts move charge from anions to cations, so they compare only between sites with like neighbours, and to about 0.03 electron. In our tests such counts followed large changes of a gradient, but not always those of about 10%.", "At Zr and Ni, a coarser mesh of k-points may change the gradient by up to a quarter, or by 0.04 × 10²¹ V/m² where it is small."]}, "run_times": {"this_property": ["Our DFT code, r²SCAN single point with electric field gradients (7 atoms, 3,528 k-points): 14 s on 16 vCPUs (AMD EPYC).", "Our DFT code, r²SCAN single point with electric field gradients (7 atoms, 1,620 k-points): 25 s on 4 vCPUs (AMD EPYC).", "Our DFT code, r²SCAN single point (7 atoms, 720 k-points): 18 s on 4 vCPUs (AMD EPYC).", "Together these used 6.6 vCPU-minutes."]}}